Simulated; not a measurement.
{"film": "amorphous In–Ga–Zn oxide (In:Ga:Zn = 2:1:1)", "defect": "one added O", "series": "Added O atoms in amorphous In–Ga–Zn oxide (In:Ga:Zn = 2:1:1), from site to site", "method": "Plane-wave PAW DFT in our DFT code, at the one k-point (¼, ¼, ¼) and at the film's own fixed lattice. r²SCAN found the structures, with the middle of a smooth cutoff at 330 eV in the searches and then at 540 eV. HSE06, DD-PBE0 and HISS are single points at those structures, at 510 eV. DD-PBE0 has 1/ε∞ = 0.267 of exact exchange, by the film's calculated ε∞, and HISS is a double range-separated hybrid. An even number of electrons was relaxed without spin, and then tested for a lower magnetic state in r²SCAN, but in the hybrids only at a peroxide's saddles with a narrow gap. \"HSE06, relaxed\" is no single point, but has each structure converged again in HSE06. At each charge DFT relaxed starting structures about the site. Where a first round of those gave a form of the wanted sort, with an even number of electrons, a learned potential proposed more. The lowest form of that sort was taken, which needn't be the lowest in the cell. Where hops were searched, it then settled, step by step, into any lower minimum that it reaches with its charge kept, either over less than 0.2 eV or, if that minimum is no hop away, by a way no higher than its lowest hop. The film wasn't annealed about it. At −2 the added O is an oxide ion like the rest, and is taken to be the one that is left over when all O are matched to the perfect film's sites by the least movement. At 0 two O are bonded, as a peroxide. The first starts lay within about 3.5 Å of the chosen O, and were followed wherever they relaxed to. The charge −1, which has one hole within 4.2 Å of the added O, was searched from their forms. A single hole counts as trapped if two atoms have at least 0.45 of its spin in r²SCAN, by Hirshfeld's moments. r²SCAN tends to spread a hole, and to distort the film too little about it. It may find none where a hybrid would, and the hybrids' single points may bind one too weakly. That, or a missed form, would make the correlation energy U too low. So a hole was also relaxed in HSE06 directly, with the metals pushed back from one O near the defect, and the spin set there. It began from r²SCAN's lowest minimum, or from the form with no hole, and r²SCAN's starts may include its result. In \"HSE06, relaxed\", levels and comparisons between sites take the lower of the two forms, unless that hole went over 4.2 Å away. Where it's over 0.1 eV the lower, those comparisons leave out the other methods' values that involve this charge, as a film's means always do. They leave out those values in every method where HSE06's hole didn't stay at the defect, and r²SCAN's lies over 0.2 eV above one that spread or went elsewhere. A formation energy has the Fermi level at the same method's conduction edge, counts O from ½O₂ at rest, and has Kumagai and Oba's correction for a charge's images. A level (q/q′) is the Fermi level at which those charges' lowest forms tie. Unless they say otherwise, levels are counted from the same method's conduction edge in the perfect cell, with its atoms at rest, so a positive one is in the band. The valence edge is that cell's highest filled level, and a level under it means that the holes would rather be in the band. Two charges' forms may lie at different places, and what is calculated from both then includes the energy of that move. The edges are from a 2×2×2 mesh through Γ. Electrons that spread over more than a quarter of the atoms are the band's, and give no value. Atoms' charges and spins, lengths and harmonic wavenumbers are r²SCAN's, the last with all but the defect's own atoms held. A free energy adds the ideal gases, those atoms' modes and an O₂'s spin states, less the chosen O's three modes for each O of the film that those atoms include or replace, and no other change in the film's vibrations or edges. To see whether the glass itself had relaxed, each of r²SCAN's forms was undone and relaxed, which can miss a gain. A form one hop away wasn't, and may include one. It's the end of a hop that was recorded, and others may end lower. In, Ga and Zn count as bonded to O, F or N within 2.65, 2.35 and 2.5 Å, and to Cl within 0.35 more. Two anions are bonded within 2.1 Å, or 2.3 with Cl. A metal's count of O leaves out an added O₂. Its bond to O is broken or made if it passes that length by 0.15 Å on both sides. Coordinates are in Å from the middle of the defect's anions, or from the O that has most of a lone hole, as are a form's distances to the chosen site and to other forms. The film's change leaves out any atom that is added or taken out, with its bonds.", "film's_making": "The film is modelled by 8 cubic, periodic and stoichiometric cells of 171 atoms, with no surface and no hydrogen of their own. A learned potential cooled each from a melt, at 10 K/ps from 1,900 to 700 K, at no pressure. r²SCAN relaxed the cells to zero pressure, though a cube keeps a shear stress of about 1 GPa, and aged them: it put a vacancy (neutral, and +2) or a proton at each O, or a hydride beside each metal atom, relaxed, undid that and relaxed again, and kept any form that was over 0.04 eV lower with no O–O or metal–metal bond. A wider search can still find lower ones. A sputtered or ALD film isn't made so, and its structure may differ.", "known_errors": "At 30 sites of ten such defects in three compositions, r²SCAN's search was repeated with up to twice the starts and other random shakes. Of their 55 forms, 51 kept their energy within 0.05 eV. The other four differed by 0.3 to 0.5 eV (20 to 35% of r²SCAN's mean gap), two each way, so a search can miss a lower form. In cells four times as large, relaxed again in r²SCAN at the lower cutoff and with no new search, 55 formation energies moved by 0.13 eV, and 39 levels by 0.12 (root mean squares; both about 9% of that gap). Those of charged added O, of two holes and of two trapped electrons moved by up to 0.5. At the same structures, 16 r²SCAN levels differed in VASP by 0.04 eV, and 47 formation energies by 0.08 (root mean squares; 3 and 6% of that gap). From each method's conduction edge, 27 two-electron levels of added O, and of N, F or Cl in an O's place, lay on average 0.60 eV higher in r²SCAN than in the RPA with G₀W₀'s edge, and 0.42 higher in HSE06 (20 and 14% of G₀W₀'s gap). DD-PBE0's and HISS's differed from the RPA's by 2 and 4% of it (root mean squares).", "lab_check": "No energy or level of this defect in an amorphous film was compared with a measurement, so those and their trends with composition are unchecked. We found no sound measured energy of a peroxide of In, Ga or Zn. In crystals, the enthalpies of making Li₂O₂, SrO₂ and BaO₂ from their metals' oxides and O₂ were compared with measured ones, at 298 K and with r²SCAN's harmonic modes. HSE06's were too high by 0.29 eV for each added O (a root mean square; 49% of their size), which misses our bar of 0.2 eV, DD-PBE0's by 49%, HISS's by 41% and r²SCAN's by 27%. HSE06's changes between metals were off by 17% of the measured changes, within our bar of 50%. HSE06's gap of amorphous InGaZnO₄ is 21% under measured ones, and DD-PBE0's and HISS's are 8 to 9% over.", "cell": {"atoms": "In36 Ga18 Zn18 O99", "side_Å": 13.11, "film's_density_g/cm³": 6.1}, "site": "cell 7, site 90, an O that was chosen at random, apart from its cell's others", "cell's_gap_eV": {"r²SCAN": 1.35, "HSE06": 2.47, "DD-PBE0": 3.33, "HISS": 3.39, "HSE06, relaxed": 2.51}, "calculated_static_permittivity_in_the_correction": 13.8, "charges": [{"charge": "0", "starting_structures": "45", "it_is": "a peroxide ion", "bonds": ["O–O at 1.541 Å"], "its_anions": [{"atom": "O", "its_metals_(and_how_many_O_each_has)": "In at 2.25 Å (5 O), In at 2.27 Å (6 O), In at 2.28 Å (6 O)", "Bader_charge_e": -0.76}, {"atom": "O", "its_metals_(and_how_many_O_each_has)": "In at 2.15 Å (5 O), In at 2.59 Å (6 O)", "Bader_charge_e": -0.71}], "from_the_chosen_site_Å": 3.27, "film's_change": {"furthest_move": "O by 0.44 Å"}, "atoms_within_3.5_Å_xyz": "O -0.38 0.66 -0.09; O 0.38 -0.66 0.09; In 0.15 0.18 2.05; In 1.18 1.63 -1.42; In -2.04 0.98 -1.62; O -0.25 0.90 -2.79; O 2.23 2.08 0.42; Ga 2.45 -1.47 -1.27; O 2.20 -0.13 2.34; O 2.66 0.23 -1.84; In 0.23 -3.24 -0.21; O -3.09 -0.59 -0.84; O 0.89 -2.16 -2.29; O -0.77 1.86 2.73; O 2.15 -2.63 0.12; O -2.07 2.78 -0.30", "its_own_atoms'_wavenumbers_cm⁻¹": [783, 403, 390, 329, 220, 168], "formation_energy_eV": {"r²SCAN": 0.81, "HSE06": 1.13, "DD-PBE0": 1.14, "HISS": 1.22, "HSE06, relaxed": 1.09}, "to_add_for_a_free_energy_eV": {"against": "0.2 bar of O₂"}}, {"charge": "−1", "starting_structures": "17, of which 15 spread the hole over many atoms", "its_anions": [{"atom": "O", "its_metals_(and_how_many_O_each_has)": "In at 2.11 Å (5 O), In at 2.19 Å (6 O), In at 2.24 Å (6 O)", "Bader_charge_e": -0.92, "spin": 0.61}], "atoms_with_at_least_0.1_of_the_hole's_spin": [{"atom": "O", "its_metals_(and_how_many_O_each_has)": "In at 2.11 Å (5 O), In at 2.19 Å (6 O), In at 2.24 Å (6 O)", "Bader_charge_e": -0.92, "spin": 0.61, "is_the_defect's_own_atom": true}, {"atom": "O", "its_metals_(and_how_many_O_each_has)": "Ga at 1.83 Å (4 O), Zn at 1.87 Å (4 O), In at 2.08 Å (6 O)", "Bader_charge_e": -1.2, "spin": 0.15, "from_the_first_Å": 2.5, "is_the_defect's_own_atom": false}, {"atom": "O", "its_metals_(and_how_many_O_each_has)": "In at 2.12 Å (5 O), In at 2.18 Å (5 O), In at 2.30 Å (6 O), In at 2.47 Å (6 O)", "Bader_charge_e": -1.23, "spin": 0.14, "from_the_first_Å": 2.58, "is_the_defect's_own_atom": false}], "from_the_chosen_site_Å": 4.25, "film's_change": {"furthest_move": "Zn by 0.99 Å", "move_over_0.5_Å": "1 Zn and 2 O", "bonds_broken": "2 In–O and 1 Zn–O", "bonds_made": "1 In–O and 2 Zn–O"}, "atoms_within_3.5_Å_xyz": "O 0.00 0.00 0.00; In -0.14 2.04 0.49; In -0.47 -1.23 1.74; In 0.07 -1.56 -1.60; O 1.96 -0.73 -1.37; O -1.35 1.06 1.93; O -0.21 -2.68 0.14; O 1.95 1.94 0.80; O -1.91 -1.17 -1.88; Zn 3.14 -0.26 0.01; O 1.00 -0.37 2.99; O -0.43 2.87 -1.45; Zn -3.01 -1.54 -0.18", "formation_energy_eV": {"r²SCAN": -0.11, "HSE06": 0.13, "DD-PBE0": -0.26, "HISS": -0.47, "HSE06, relaxed": 0.09}, "of_which_the_images'_correction_in_r²SCAN_eV": 0.08, "the_hole_as_it_relaxed_in_HSE06_directly,_with_that_method's_lengths_and_spins": {"its_anions": [{"atom": "O", "its_metals_(and_how_many_O_each_has)": "In at 2.14 Å (5 O), In at 2.23 Å (5 O), In at 2.37 Å (6 O)", "spin": 0.85}], "atoms_with_at_least_0.1_of_the_hole's_spin": [{"atom": "O", "its_metals_(and_how_many_O_each_has)": "In at 2.14 Å (5 O), In at 2.23 Å (5 O), In at 2.37 Å (6 O)", "spin": 0.85, "is_the_defect's_own_atom": true}], "from_the_chosen_site_Å": 4.11, "from_the_other_charges'_forms_Å": {"0": 2.4, "−2": 0.5}, "film's_change": {"furthest_move": "O by 1.22 Å", "move_over_0.5_Å": "6 O, 1 Zn and 1 In", "bonds_broken": "4 In–O and 1 Zn–O", "bonds_made": "2 In–O and 2 Zn–O"}, "formation_energy_eV": {"HSE06, relaxed": 0.04}, "notes": ["This is from a second start. From the first, which isn't counted, the hole went to an O 7.3 Å away, where it lies 0.35 eV higher."]}}, {"charge": "−2", "starting_structures": "39", "it_is": "an oxide ion", "its_anions": [{"atom": "O", "its_metals_(and_how_many_O_each_has)": "In at 2.09 Å (5 O), In at 2.10 Å (5 O), In at 2.23 Å (5 O), Zn at 2.32 Å (5 O)", "Bader_charge_e": -1.29}], "from_the_chosen_site_Å": 4.61, "film's_change": {"furthest_move": "O by 1.24 Å", "move_over_0.5_Å": "9 O, 2 Zn, 1 Ga and 1 In", "bonds_broken": "4 In–O and 2 Zn–O", "bonds_made": "2 In–O, 1 Ga–O and 2 Zn–O"}, "atoms_within_3.5_Å_xyz": "O 0.00 0.00 0.00; In -0.44 2.03 0.21; In -0.68 -1.30 1.51; In -0.11 -1.39 -1.74; Zn 2.32 0.05 -0.12; O 1.87 -0.82 -1.75; O -0.63 -2.66 -0.15; O 1.67 2.10 0.56; O 0.41 0.00 2.90; O -2.08 -0.94 -2.07; O -2.02 1.72 1.63; O -0.64 2.89 -1.74; O -2.80 -1.32 1.61", "its_own_atoms'_wavenumbers_cm⁻¹": [566, 454, 263], "formation_energy_eV": {"r²SCAN": -1.42, "HSE06": -1.42, "DD-PBE0": -2.16, "HISS": -2.22}, "of_which_the_images'_correction_in_r²SCAN_eV": 0.3, "to_add_for_a_free_energy_eV": {"against": "0.2 bar of O₂"}}], "between_the_charges'_forms_in_r²SCAN_Å": {"0 and −1": 2.4, "0 and −2": 2.7, "−1 and −2": 0.4}, "levels_from_the_conduction_edge_eV": {"(0/−2)": {"r²SCAN": -1.11, "HSE06": -1.28, "DD-PBE0": -1.65, "HISS": -1.72}, "(0/−1)": {"r²SCAN": -0.92, "HSE06": -1.0, "DD-PBE0": -1.4, "HISS": -1.68, "HSE06, relaxed": -1.05}, "(−1/−2)": {"r²SCAN": -1.31, "HSE06": -1.55, "DD-PBE0": -1.9, "HISS": -1.75}}, "those_levels_over_the_valence_edge_eV": {"(0/−2)": {"r²SCAN": 0.24, "HSE06": 1.19, "DD-PBE0": 1.68, "HISS": 1.67}, "(0/−1)": {"r²SCAN": 0.44, "HSE06": 1.47, "DD-PBE0": 1.93, "HISS": 1.71, "HSE06, relaxed": 1.46}, "(−1/−2)": {"r²SCAN": 0.05, "HSE06": 0.91, "DD-PBE0": 1.42, "HISS": 1.64}}, "correlation_energy_U,_the_second_electron's_level_less_the_first's_eV": {"r²SCAN": -0.39, "HSE06": -0.56, "DD-PBE0": -0.51, "HISS": -0.07}, "stablest_of_these_charges_at_the_conduction_edge,_before_any_hop": {"r²SCAN": "−2", "HSE06": "−2", "DD-PBE0": "−2", "HISS": "−2"}, "those_methods_agree_on_it": true, "notes": ["At charge −2, this is the form into which it settled while its hops were searched, 0.07 eV under the first search's lowest in r²SCAN.", "At charge −2, relaxing in HSE06 led to another structure, with a move of 0.5 Å, so that has no value.", "At charge −1, r²SCAN's search also reached a form that is 0.18 eV lower, but isn't counted, as it spreads its hole over many atoms."], "note_on_the_runs": "A run of rough relaxations has up to four, with the time of all and the steps of the longest.", "run_times": ["rough r²SCAN relaxations of a search, in our DFT code, 46 runs (171 to 172 atoms): 229 to 2,260 s each on 4 vCPUs (AMD EPYC, Intel Xeon).", "relaxations with a learned potential, and not DFT, 2 runs (172 atoms): 6 to 7 s each on one shared H100.", "r²SCAN relaxation and single point, in our DFT code, 9 runs (171 to 172 atoms): 206 to 533 s each on 8 vCPUs (AMD EPYC, Intel Xeon).", "single points in HSE06, DD-PBE0, HISS, with the search for lower states, in our DFT code, 5 runs (172 atoms): 48 to 169 s each on one H100.", "HSE06 relaxation and single point, in our DFT code, 8 runs (172 atoms): 26 to 110 s each on one H100.", "r²SCAN force constants by finite differences, in our DFT code, 4 runs (171 to 172 atoms): 239 to 1,281 s each on 8 vCPUs (AMD EPYC, Intel Xeon).", "the molecule O₂ in each method, in our DFT code (2 atoms): 291 s on 8 vCPUs (AMD EPYC).", "rough r²SCAN relaxations of a search, in our DFT code (171 atoms): 77 s on 8 vCPUs (AMD EPYC).", "r²SCAN relaxation and single point, in our DFT code (171 atoms): 12 s on one H200.", "single points in HSE06, DD-PBE0, HISS, with the search for lower states, in our DFT code (171 atoms): 38 s on one H200.", "HSE06 relaxation and single point, in our DFT code (171 atoms): 22 s on one H200.", "single points in r²SCAN, HSE06, DD-PBE0, HISS, with the search for lower states, in our DFT code (171 atoms): 121 s on one H200.", "single points in HSE06, with the search for lower states, in our DFT code (171 atoms): 41 s on one H200."]}